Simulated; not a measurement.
{"material": "amorphous Zr₂Al₂O₇", "defect": "Pt in place of Al", "method": "These results are calculated by density functional theory, in the hybrid HSE06 unless a key names another functional. The film is modelled by 6 periodic cells, with no surface, which were chosen from 8 for a low energy and a wide gap. First the learned potential PET-MAD-S 1.6 quenched them from the melt at about 60 K/ps, with springs to keep hot anions from pairing. r²SCAN then aged each by keeping whichever of over 100 local disturbances lowered it, and r²SCAN+rVV10 relaxed it to zero stress. Plain r²SCAN then relaxed its atoms once more. Each site is a random Al atom of a cell. The film only relaxes about the defect, and isn't melted or annealed with it, so an impurity that was there during growth may be bonded otherwise. Our plane-wave PAW DFT code relaxed each charge at fixed volume and spin, first in r²SCAN (500 eV) from distorted starts and from the neighbouring charges' structures, and then in HSE06 (450 eV) from the best of those, at Γ. Spin–orbit coupling and zero-point motion are left out. Charged cells have Kumagai and Oba's correction, and vertical levels that of Gake et al., both in our own code, with the film's dielectric constants from perturbation theory in r²SCAN, at Γ in one to three of its cells.", "known_error": "In our tests, mostly on vacancies, H and main-group guests in oxides and nitrides, a site's thermodynamic level in HSE06 moved by 0.05 eV in VASP at the same structures (root mean square), by 0.2 in a cell four times as large, and by 0.2 with 60% more starts, which moved a mean of six sites by 0.1. Most hardly moved, and a few by 1 eV or more. Those starts moved HSE06's vertical levels by 0.4 eV, and formation energies in both HSE06 and r²SCAN by 0.2, apart from two sites in Si₃N₄. Where we compared them, HSE06's gaps of such cells lay from about 1.5 eV under measured ones (SiO₂ and AlN) to about 1 over (Nb₂O₅), so whether a level near an edge is in a real film's gap isn't settled.", "check_against_measurements": "In HSE06, eleven vertical levels in amorphous oxides were 0.9 eV from measured absorption, photoemission and detrapping energies (root mean square), which misses our bar of 0.6, though an absorption also has the attraction that these leave out. The error in a change was 1.2 eV, against 2.1 for predicting none. HSE06's thermodynamic levels in two silicate glasses failed against redox potentials in melts: under 80% of pairs were in order, and changes were worse than predicting none. A melt compensates each charge and these cells don't, and the errors follow the defect's charge, by about 1 eV for each unit.", "definitions": "A level is the Fermi level at which two relaxed charges are equal in energy, whatever barrier lies between them. A vertical level keeps the atoms of its first charge, and has no attraction between electron and hole. Each method's edges are its own highest filled and lowest empty levels of the same cell with nothing added. They can be tail states, and they and the film's own traps can lie on the miscoordinated atoms that a fast quench leaves. U is the level at which a charge gains an electron less that at which it loses one. It is given only at sites where every carrier is on or beside the defect, and the spin on the Pt changes in both steps with no bond between anions made or broken, so its mean needn't be the difference of the mean levels. A carrier counts as spread if under about half of it lies in a sphere of 15 atoms' volume. So small a cell can't hold a shallow, hydrogen-like state. A state with no unpaired electron is spin-restricted. Each method has its own state of each charge, which is the lowest that it found, except that one with a spread carrier has to be 0.7 eV lower to count, and one with a carrier trapped elsewhere 0.5 eV. Charges that weren't tried can be lower, as the film itself can trap further carriers. A bond is any contact within 0.45 Å of the covalent radii's sum that no third atom bridges at over 80°. Formation energies have the Fermi level at the method's own valence edge, and exchange atoms with fcc Pt and fcc Al. They leave out what the glass itself gained, where undoing the defect shows a gain. If the Pt held all the change, its formal valence would be the charge plus 3.", "charges_tried": ["+1", "0", "−1", "−2", "−3"], "sites": 6, "levels": [{"charges": "+1/0", "above_valence_edge_in_hse06_ev": {"mean": 2.3, "standard_deviation": 0.81, "sites": 6}, "below_conduction_edge_in_hse06_ev": {"mean": 2.97, "standard_deviation": 0.93, "sites": 6}, "above_valence_edge_by_site_in_hse06_ev": [1.54, 3.14, 2.79, 2.99, 2.17, 1.16], "above_valence_edge_in_r2scan_ev": {"mean": 1.57, "standard_deviation": 0.79, "sites": 6}}, {"charges": "0/−1", "above_valence_edge_in_hse06_ev": {"mean": 2.18, "standard_deviation": 0.47, "sites": 6}, "below_conduction_edge_in_hse06_ev": {"mean": 3.09, "standard_deviation": 0.38, "sites": 6}, "above_valence_edge_by_site_in_hse06_ev": [2.19, 2.86, 2.02, 2.49, 1.48, 2.07], "above_valence_edge_in_r2scan_ev": {"mean": 1.45, "standard_deviation": 0.44, "sites": 6}}, {"charges": "−1/−2", "above_valence_edge_in_hse06_ev": {"mean": 4.15, "standard_deviation": 0.62, "sites": 6}, "below_conduction_edge_in_hse06_ev": {"mean": 1.12, "standard_deviation": 0.56, "sites": 6}, "above_valence_edge_by_site_in_hse06_ev": [5.03, 4.64, 4.11, 4.08, 3.78, 3.29], "above_valence_edge_in_r2scan_ev": {"mean": 3.26, "standard_deviation": 0.63, "sites": 6}}, {"charges": "−2/−3", "above_valence_edge_in_hse06_ev": {"mean": 3.68, "standard_deviation": 0.75, "sites": 6}, "below_conduction_edge_in_hse06_ev": {"mean": 1.59, "standard_deviation": 0.57, "sites": 6}, "above_valence_edge_by_site_in_hse06_ev": [4.9, 4.11, 3.45, 3.46, 2.69, 3.46], "above_valence_edge_where_all_carriers_are_on_or_beside_the_defect_in_hse06_ev": {"mean": 3.43, "standard_deviation": 0.5, "sites": 5}, "above_valence_edge_in_r2scan_ev": {"mean": 2.85, "standard_deviation": 0.78, "sites": 6}, "notes_on_hse06": ["At 1 of the 6 sites a carrier lies mainly on the film's atoms beyond the defect's first neighbours at charge −3, in a trap that the film has anyway or that the defect made."]}, {"charges": "+1/−1", "above_valence_edge_in_hse06_ev": {"mean": 2.24, "standard_deviation": 0.56, "sites": 6}, "below_conduction_edge_in_hse06_ev": {"mean": 3.03, "standard_deviation": 0.61, "sites": 6}, "above_valence_edge_by_site_in_hse06_ev": [1.87, 3.0, 2.41, 2.74, 1.82, 1.62], "above_valence_edge_in_r2scan_ev": {"mean": 1.51, "standard_deviation": 0.53, "sites": 6}}, {"charges": "−1/−3", "above_valence_edge_in_hse06_ev": {"mean": 3.92, "standard_deviation": 0.65, "sites": 6}, "below_conduction_edge_in_hse06_ev": {"mean": 1.36, "standard_deviation": 0.52, "sites": 6}, "above_valence_edge_by_site_in_hse06_ev": [4.97, 4.38, 3.78, 3.77, 3.24, 3.37], "above_valence_edge_where_all_carriers_are_on_or_beside_the_defect_in_hse06_ev": {"mean": 3.71, "standard_deviation": 0.45, "sites": 5}, "above_valence_edge_in_r2scan_ev": {"mean": 3.05, "standard_deviation": 0.66, "sites": 6}, "notes_on_hse06": ["At 1 of the 6 sites a carrier lies mainly on the film's atoms beyond the defect's first neighbours at charge −3, in a trap that the film has anyway or that the defect made."]}], "vertical_levels": [{"from_charge": "+1", "to_charge": "0", "above_valence_edge_in_hse06_ev": {"mean": 4.01, "standard_deviation": 0.99, "sites": 6}, "below_conduction_edge_in_hse06_ev": {"mean": 1.26, "standard_deviation": 1.14, "sites": 6}, "above_valence_edge_by_site_in_hse06_ev": [3.07, 4.79, 4.63, 4.87, 4.2, 2.51]}, {"from_charge": "0", "to_charge": "+1", "above_valence_edge_in_hse06_ev": {"mean": 0.61, "standard_deviation": 0.57, "sites": 6}, "below_conduction_edge_in_hse06_ev": {"mean": 4.66, "standard_deviation": 0.61, "sites": 6}, "above_valence_edge_by_site_in_hse06_ev": [0.23, 1.42, 0.84, 1.05, 0.11, 0.04]}, {"from_charge": "0", "to_charge": "−1", "above_valence_edge_in_hse06_ev": {"mean": 4.03, "standard_deviation": 0.61, "sites": 6}, "below_conduction_edge_in_hse06_ev": {"mean": 1.24, "standard_deviation": 0.67, "sites": 6}, "above_valence_edge_by_site_in_hse06_ev": [3.56, 4.79, 4.29, 4.63, 3.47, 3.46]}, {"from_charge": "−1", "to_charge": "0", "above_valence_edge_in_hse06_ev": {"mean": 0.72, "standard_deviation": 0.3, "sites": 6}, "below_conduction_edge_in_hse06_ev": {"mean": 4.55, "standard_deviation": 0.1, "sites": 6}, "above_valence_edge_by_site_in_hse06_ev": [1.1, 0.94, 0.51, 0.68, 0.27, 0.81]}, {"from_charge": "−1", "to_charge": "−2", "above_valence_edge_in_hse06_ev": {"mean": 5.63, "standard_deviation": 0.05, "sites": 2}, "below_conduction_edge_in_hse06_ev": {"mean": -0.33, "standard_deviation": 0.23, "sites": 2}, "above_valence_edge_by_site_in_hse06_ev": [null, null, null, 5.67, null, 5.6], "notes_on_hse06": ["At 4 of the 6 sites there is no value, as a carrier lay away from the defect, the orbital nearest the gap wasn't the defect's, the changed state wasn't found on it, or a calculation failed. The mean leaves such sites out.", "At 2 of the 6 sites it lies within the conduction band."]}, {"from_charge": "−2", "to_charge": "−1", "above_valence_edge_in_hse06_ev": {"mean": 2.02, "standard_deviation": 0.64, "sites": 6}, "below_conduction_edge_in_hse06_ev": {"mean": 3.25, "standard_deviation": 0.52, "sites": 6}, "above_valence_edge_by_site_in_hse06_ev": [2.28, 2.99, 2.17, 1.83, 1.04, 1.83]}, {"from_charge": "−2", "to_charge": "−3", "above_valence_edge_in_hse06_ev": {"mean": 5.16, "standard_deviation": 0.59, "sites": 6}, "below_conduction_edge_in_hse06_ev": {"mean": 0.11, "standard_deviation": 0.44, "sites": 6}, "above_valence_edge_by_site_in_hse06_ev": [5.48, 6.01, 5.24, 4.82, 4.28, 5.15], "notes_on_hse06": ["At 2 of the 6 sites it lies within the conduction band."]}, {"from_charge": "−3", "to_charge": "−2", "above_valence_edge_in_hse06_ev": {"mean": 1.96, "standard_deviation": 0.34, "sites": 5}, "below_conduction_edge_in_hse06_ev": {"mean": 3.26, "standard_deviation": 0.28, "sites": 5}, "above_valence_edge_by_site_in_hse06_ev": [null, 2.36, 1.99, 2.15, 1.46, 1.81], "notes_on_hse06": ["At 1 of the 6 sites there is no value, as a carrier lay away from the defect, the orbital nearest the gap wasn't the defect's, the changed state wasn't found on it, or a calculation failed. The mean leaves such sites out."]}], "u_by_charge_in_hse06_ev": {"0": {"mean": -0.11, "standard_deviation": 0.72, "sites": 6}, "−1": {"mean": 1.97, "standard_deviation": 0.57, "sites": 6}, "−2": {"mean": -0.55, "standard_deviation": 0.46, "sites": 5}}, "states_in_hse06": [{"charge": "+1", "sites_by_where_its_carriers_lie": {"on or beside the defect": 6}, "sites_where_it_is_the_lowest_of_the_charges_tried_somewhere_in_the_gap": 6, "sites_by_unpaired_electrons": {"0": 6}, "bonds_of_the_added_Pt": {"O": {"mean_number": 5.7, "mean_length_angstrom": 2.0}}, "formation_energy_in_r2scan_ev": {"mean": 6.59, "standard_deviation": 0.77, "sites": 6}}, {"charge": "0", "sites_by_where_its_carriers_lie": {"on or beside the defect": 6}, "sites_where_it_is_the_lowest_of_the_charges_tried_somewhere_in_the_gap": 2, "sites_by_unpaired_electrons": {"1": 6}, "sites_by_element_with_most_spin": {"Pt": 6}, "spin_on_the_added_Pt_where_the_state_has_unpaired_electrons": {"mean": 0.64, "standard_deviation": 0.02, "sites": 6}, "bonds_of_the_added_Pt": {"O": {"mean_number": 5.3, "mean_length_angstrom": 2.08}}, "formation_energy_in_r2scan_ev": {"mean": 8.17, "standard_deviation": 0.4, "sites": 6}}, {"charge": "−1", "sites_by_where_its_carriers_lie": {"on or beside the defect": 6}, "sites_where_it_is_the_lowest_of_the_charges_tried_somewhere_in_the_gap": 6, "sites_by_unpaired_electrons": {"0": 6}, "bonds_of_the_added_Pt": {"O": {"mean_number": 4.0, "mean_length_angstrom": 2.01}}, "formation_energy_in_r2scan_ev": {"mean": 9.61, "standard_deviation": 0.54, "sites": 6}}, {"charge": "−2", "sites_by_where_its_carriers_lie": {"on or beside the defect": 6}, "sites_where_it_is_the_lowest_of_the_charges_tried_somewhere_in_the_gap": 1, "sites_by_unpaired_electrons": {"1": 6}, "sites_by_element_with_most_spin": {"Pt": 6}, "spin_on_the_added_Pt_where_the_state_has_unpaired_electrons": {"mean": 0.65, "standard_deviation": 0.03, "sites": 6}, "bonds_of_the_added_Pt": {"O": {"mean_number": 3.3, "mean_length_angstrom": 2.12}, "Al": {"mean_number": 0.2, "mean_length_angstrom": 2.49}, "Zr": {"mean_number": 0.2, "mean_length_angstrom": 2.96}}, "formation_energy_in_r2scan_ev": {"mean": 12.87, "standard_deviation": 0.96, "sites": 6}}, {"charge": "−3", "sites_by_where_its_carriers_lie": {"on or beside the defect": 5, "some trapped elsewhere in the film": 1}, "sites_where_it_is_the_lowest_of_the_charges_tried_somewhere_in_the_gap": 6, "sites_by_unpaired_electrons": {"0": 5, "2": 1}, "sites_by_element_with_most_spin": {"Pt": 1}, "the_guests_spin_and_bonds_are_of": "the 5 of these sites with no carrier elsewhere", "bonds_of_the_added_Pt": {"O": {"mean_number": 2.2, "mean_length_angstrom": 2.04}, "Al": {"mean_number": 0.6, "mean_length_angstrom": 2.58}, "Zr": {"mean_number": 0.4, "mean_length_angstrom": 2.92}}, "formation_energy_in_r2scan_ev": {"mean": 15.72, "standard_deviation": 1.58, "sites": 6}}], "film": {"cells": 6, "atoms_in_a_cell": {"Al": 20, "O": 70, "Zr": 20}, "atoms_of_all_its_cells_by_number_of_bonds_in_r2scan": {"Al": {"4": 47, "5": 56, "6": 17}, "O": {"2": 7, "3": 295, "4": 111, "5": 7}, "Zr": {"5": 6, "6": 38, "7": 58, "8": 18}}, "density_in_r2scan_rvv10_g_per_cm3": 4.6, "static_dielectric_constant_in_r2scan": 15.85, "electronic_dielectric_constant_in_r2scan": 3.96, "gap_in_hse06_ev": 5.27, "gap_in_r2scan_ev": 4.08, "cells_found_to_trap_one_hole_stably_with_nothing_added_in_hse06": "6 of 6", "level_of_that_hole_above_valence_edge_in_hse06_ev": {"mean": 0.92, "standard_deviation": 0.11, "sites": 6}, "cells_found_to_trap_one_electron_stably_with_nothing_added_in_hse06": "6 of 6", "level_of_that_electron_above_valence_edge_in_hse06_ev": {"mean": 4.69, "standard_deviation": 0.18, "sites": 6}}, "run_times": ["a batch of r²SCAN relaxations in our DFT code, 141 runs (110 atoms): 10 to 489 s each on 16 vCPUs (AMD EPYC).", "a batch of HSE06 relaxations in our DFT code, 43 runs (110 atoms): 39 to 536 s each on 16 vCPUs (AMD EPYC, Intel Xeon).", "a batch of HSE06 single points in our DFT code, 6 runs (110 atoms): 313 to 547 s each on 16 vCPUs (AMD EPYC)."]}